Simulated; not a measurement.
{"material": "amorphous SiO₂/largely crystalline HfO₂ with an oxide layer of 75% Gd and 25% B", "family": "dipole layers between amorphous silica and largely crystalline hafnia", "design": {"dopant": "B", "codopant": "Gd", "share": 75}, "added_cations_1e14_per_cm2": {"B": 1.81, "Gd": 5.44}, "method": "Learned potentials made this structure. NEP89 quenched the two films, and PET-MAD relaxed them, and then, with every mass set to 25 u, melted the middle of the stack at 5000 K, held it at 3200 K for 4.5 ps, cooled it to 1400 K in 9 ps and then to 100 K, and relaxed it. r²SCAN in VASP at 420 eV (PAW, Γ point, dipole correction) then relaxed it for up to 12 steps, towards 0.12 eV/Å. Atoms tagged 0 stayed where the potentials put them, and those tagged 2 moved as one body. A threshold shift is the vacuum step of a blank, which is the same stack with a layer of HfO₂, less this stack's. The learned potential is poor for open 4f shells, so it melted Y in place of Gd, and only the DFT relaxation tells the two apart. There Gd is trivalent, with its 4f electrons held in the core, so their levels are left out of the gap. Our DFT code has no PAW file of Eu, Gd or Yb with 4f in the core, so VASP calculated these cells. The undoped ones are our DFT code's.", "check_against_measurements": "This method missed its check: for six elements, differences between mean shifts were 0.32 V off, where 0.25 was allowed and predicting no change gives 0.44. That supports a large change's direction, and not its size. The other quantities are unchecked. No measured shift was compared for B. Measured with Gd alone, in other stacks: about −0.35 V from a cap of unknown dose, though +0.11 V without the gate's silicon overlayer (Caraveo-Frescas et al., Applied Physics Letters, 2012).", "limits": "There is no silicon channel, gate metal or fixed charge, and the layer was put at the interface by hand. The potentials have no explicit long-range electrostatics. PET-MAD's energies favour large dipoles more than r²SCAN's do, so it probably exaggerates differences between layers. The slab's free faces can set its gap. The melt's height is fixed by an assumed volume for each oxide, which the added thickness mostly repeats.", "note": "This is one small glass. Its step scatters from glass to glass by 0.6 to 1.2 V, depending on the layer, so only the mean of many is a prediction. A state's shares are of its weight inside VASP's PAW spheres, and another division would give other shares.", "zero_of_the_shifts": "The blank only adds HfO₂ to HfO₂, which should shift nothing, yet its vacuum step lies 0.26 ± 0.05 V from that of the stack with no layer, for an unknown cause. So the zero of these shifts is unsure by about that much, and those from the blank were mostly more negative than the measured ones.", "threshold_shift_of_all_cells_V": {"mean": -0.361, "standard_error": 0.087, "cells": 128, "mean_from_the_stack_with_no_layer": -0.096}, "r2SCAN": {"vacuum_step_hafnia_less_silica_eV": -0.204, "slab_gap_eV": 3.959, "highest_filled_state_shares": {"Si": 0.0, "O": 0.91, "Hf": 0.07, "Gd": 0.02, "B": 0.0}, "lowest_empty_state_shares": {"Si": 0.11, "O": 0.33, "Hf": 0.24, "Gd": 0.32, "B": 0.0}, "threshold_shift_V": -1.412, "largest_force_left_eV_per_angstrom": 0.163, "dopants": {"B": {"effective_coordination_number": 2.97, "oxygen_bond_angstrom": 1.375, "share_of_its_oxygens_on_Si": 0.17, "share_of_its_oxygens_on_Hf": 0.5}, "Gd": {"effective_coordination_number": 4.67, "oxygen_bond_angstrom": 2.248, "share_of_its_oxygens_on_Si": 0.32, "share_of_its_oxygens_on_Hf": 0.59}}, "Si_O_Si_bridges": 42, "oxygens_on_one_Si": 12, "O_O_bonds": 0}, "structure_from_the_learned_potentials": {"cell_angstrom": [10.5, 10.5, 29.0], "elements": "Si O Si O O O O O O Si O O O O Si Si O Si O Si O O O O Si O Si Si O O Si O O Si Si Si O O O Si O Si O O O Si Si Si Si O O O O O O O O O O O Si Si O O Si O O Si O O O O Hf O O O O O O O O O O O Hf Hf Hf O Hf O O O O O Hf Hf O O Hf O Hf O O O Hf O O O O Hf Hf O O Hf O O O O Hf Hf O O Hf Hf O O Hf O O Hf O O O Hf Hf O O O Hf O Hf O Hf O O Gd O O O O Gd O B B O O Gd O Gd O O Gd Gd O", "tags": "11101010110010101110000110000110000010011010110111100110111000100001110011112122211211121222111221212222121122212221211121121112211112211221222211111111111111111111", "positions_angstrom": [[4.723, 10.495, 12.709], [10.312, 1.31, 10.362], [2.429, 8.996, 11.44], [9.895, 1.526, 6.132], [6.236, 6.047, 12.014], [2.95, 8.216, 5.41], [3.965, 1.246, 11.995], [3.954, 6.67, 8.834], [8.787, 3.512, 12.68], [10.366, 0.45, 11.82], [7.539, 0.433, 5.363], [5.524, 9.154, 5.335], [1.691, 7.544, 11.614], [8.316, 4.594, 7.775], [7.558, 9.667, 11.386], [4.426, 3.384, 8.658], [5.396, 4.04, 14.569], [7.178, 4.694, 8.941], [2.046, 2.379, 10.39], [0.412, 2.685, 6.675], [1.203, 8.597, 7.321], [1.874, 0.763, 8.299], [1.94, 2.366, 6.258], [7.081, 6.229, 9.465], [6.552, 7.031, 10.779], [10.326, 4.081, 6.11], [7.068, 9.426, 5.805], [8.041, 10.284, 8.404], [0.317, 2.795, 8.304], [5.468, 8.129, 10.145], [3.44, 2.591, 11.272], [9.375, 7.399, 7.355], [2.1, 6.208, 6.904], [9.219, 7.242, 5.738], [4.06, 9.236, 6.064], [2.875, 1.327, 7.109], [3.097, 3.788, 12.23], [3.12, 4.274, 8.329], [8.546, 5.795, 5.413], [9.607, 2.717, 13.838], [6.219, 10.203, 12.106], [1.636, 7.568, 6.131], [7.68, 8.067, 11.364], [5.764, 4.244, 8.304], [7.722, 3.768, 10.118], [4.916, 3.506, 16.054], [8.265, 1.59, 6.24], [4.225, 8.24, 9.107], [0.652, 6.832, 10.546], [4.578, 2.965, 10.192], [7.547, 10.273, 9.895], [0.289, 7.352, 5.205], [3.415, 0.221, 6.065], [10.124, 5.823, 11.214], [3.028, 9.02, 9.915], [9.588, 9.929, 8.069], [3.758, 10.472, 17.151], [5.02, 0.326, 14.25], [8.978, 10.167, 12.015], [7.849, 1.303, 7.819], [10.303, 8.498, 8.118], [2.657, 5.803, 8.379], [1.479, 5.911, 9.472], [7.112, 9.356, 7.437], [8.732, 4.411, 6.231], [4.313, 8.902, 7.616], [8.168, 8.371, 5.203], [1.057, 1.708, 9.321], [1.237, 10.105, 11.687], [10.492, 8.055, 9.668], [4.19, 2.051, 7.755], [7.878, 3.098, 5.739], [2.58, 6.636, 19.425], [0.421, 3.629, 14.321], [0.586, 5.929, 20.111], [1.288, 8.327, 19.492], [0.77, 4.232, 23.796], [2.298, 1.747, 18.488], [4.271, 4.233, 23.796], [0.771, 9.482, 23.796], [9.523, 1.823, 21.786], [3.961, 0.671, 20.175], [5.71, 8.644, 16.287], [7.771, 9.48, 23.795], [7.936, 2.257, 17.058], [8.931, 6.324, 16.417], [6.121, 4.763, 18.998], [4.272, 9.481, 23.796], [3.257, 2.681, 19.905], [6.022, 9.798, 21.976], [6.02, 1.825, 21.787], [9.522, 9.798, 21.975], [9.363, 5.43, 14.569], [9.987, 1.677, 17.29], [9.635, 8.207, 19.822], [2.521, 8.331, 23.367], [4.268, 7.041, 23.734], [5.191, 4.724, 17.103], [9.522, 3.081, 23.369], [9.533, 9.877, 18.725], [4.272, 5.666, 22.266], [7.774, 4.232, 23.797], [7.774, 7.039, 23.736], [4.273, 1.791, 23.743], [9.532, 4.968, 19.182], [2.521, 4.55, 21.978], [6.131, 6.779, 18.302], [7.826, 4.263, 17.785], [9.522, 4.545, 21.974], [6.022, 3.081, 23.369], [9.522, 8.33, 23.367], [7.945, 1.764, 19.012], [0.772, 7.039, 23.74], [4.273, 0.419, 22.27], [2.516, 7.077, 21.782], [4.508, 5.972, 20.137], [0.772, 1.79, 23.742], [10.392, 1.463, 13.094], [9.841, 1.411, 19.365], [5.215, 6.77, 16.385], [2.523, 1.828, 21.788], [10.036, 7.898, 15.946], [5.804, 7.876, 19.903], [2.522, 3.083, 23.371], [0.902, 0.392, 20.238], [9.109, 6.95, 18.398], [2.538, 10.079, 19.187], [6.023, 4.548, 21.978], [6.022, 7.074, 21.784], [5.556, 0.051, 16.099], [7.744, 5.341, 20.174], [3.081, 6.913, 17.5], [7.643, 8.602, 20.132], [7.773, 0.416, 22.269], [0.771, 5.668, 22.266], [3.675, 9.254, 12.443], [7.063, 6.266, 15.529], [7.772, 1.789, 23.738], [0.773, 0.418, 22.27], [1.25, 5.773, 14.592], [7.774, 5.665, 22.267], [9.525, 7.074, 21.784], [6.022, 8.331, 23.366], [2.523, 9.802, 21.979], [7.574, 0.288, 16.477], [7.195, 5.006, 13.639], [0.021, 3.27, 19.345], [5.799, 2.219, 16.526], [2.607, 9.51, 15.219], [5.075, 3.217, 19.488], [3.182, 4.717, 14.077], [3.857, 6.59, 14.937], [2.64, 10.03, 16.451], [0.155, 4.993, 14.482], [8.613, 2.513, 15.07], [10.326, 5.017, 17.21], [9.666, 3.818, 10.703], [3.942, 8.542, 19.572], [9.729, 9.983, 16.661], [1.506, 9.873, 17.254], [3.285, 3.374, 15.9], [1.424, 3.396, 17.386], [1.909, 7.54, 15.778], [2.53, 4.432, 18.967]]}, "structure_after_r2SCAN": {"cell_angstrom": [10.5, 10.5, 29.0], "elements": "Si O Si O O O O O O Si O O O O Si Si O Si O Si O O O O Si O Si Si O O Si O O Si Si Si O O O Si O Si O O O Si Si Si Si O O O O O O O O O O O Si Si O O Si O O Si O O O O Hf O O O O O O O O O O O Hf Hf Hf O Hf O O O O O Hf Hf O O Hf O Hf O O O Hf O O O O Hf Hf O O Hf O O O O Hf Hf O O Hf Hf O O Hf O O Hf O O O Hf Hf O O O Hf O Hf O Hf O O Gd O O O O Gd O B B O O Gd O Gd O O Gd Gd O", "tags": "11101010110010101110000110000110000010011010110111100110111000100001110011112122211211121222111221212222121122212221211121121112211112211221222211111111111111111111", "positions_angstrom": [[4.759, 10.525, 12.686], [10.327, 1.273, 10.365], [2.468, 9.016, 11.439], [9.895, 1.526, 6.132], [6.177, 6.08, 11.941], [2.95, 8.216, 5.41], [3.973, 1.265, 11.986], [3.954, 6.67, 8.834], [8.974, 3.579, 12.582], [10.401, 0.455, 11.844], [7.539, 0.433, 5.363], [5.524, 9.154, 5.335], [1.748, 7.552, 11.599], [8.316, 4.594, 7.775], [7.598, 9.677, 11.396], [4.426, 3.384, 8.658], [5.513, 4.159, 14.434], [7.166, 4.732, 8.937], [2.062, 2.343, 10.368], [0.412, 2.685, 6.675], [1.203, 8.597, 7.321], [1.874, 0.763, 8.299], [1.94, 2.366, 6.258], [7.072, 6.285, 9.4], [6.543, 7.067, 10.733], [10.326, 4.081, 6.11], [7.068, 9.426, 5.805], [8.041, 10.284, 8.404], [0.317, 2.795, 8.304], [5.482, 8.177, 10.103], [3.434, 2.6, 11.263], [9.375, 7.399, 7.355], [2.1, 6.208, 6.904], [9.219, 7.242, 5.738], [4.06, 9.236, 6.064], [2.875, 1.327, 7.109], [3.02, 3.83, 12.145], [3.12, 4.274, 8.329], [8.546, 5.795, 5.413], [9.681, 2.779, 13.801], [6.252, 10.236, 12.074], [1.636, 7.568, 6.131], [7.69, 8.074, 11.34], [5.764, 4.244, 8.304], [7.718, 3.86, 10.148], [5.021, 3.667, 15.932], [8.265, 1.59, 6.24], [4.221, 8.249, 9.101], [0.676, 6.871, 10.551], [4.582, 2.97, 10.189], [7.603, 10.284, 9.906], [0.289, 7.352, 5.205], [3.415, 0.221, 6.065], [10.124, 5.905, 11.233], [3.024, 9.036, 9.895], [9.588, 9.929, 8.069], [3.791, 10.61, 16.974], [5.082, 0.366, 14.211], [9.018, 10.152, 12.052], [7.849, 1.303, 7.819], [10.303, 8.498, 8.118], [2.657, 5.803, 8.379], [1.464, 5.916, 9.464], [7.112, 9.356, 7.437], [8.732, 4.411, 6.231], [4.313, 8.902, 7.616], [8.168, 8.371, 5.203], [1.051, 1.689, 9.326], [1.27, 10.105, 11.712], [10.518, 8.086, 9.665], [4.19, 2.051, 7.755], [7.878, 3.098, 5.739], [2.718, 6.726, 19.279], [0.467, 3.662, 14.379], [0.783, 6.004, 19.95], [1.426, 8.423, 19.304], [0.915, 4.342, 23.582], [2.362, 1.867, 18.321], [4.416, 4.343, 23.582], [0.916, 9.592, 23.583], [9.668, 1.933, 21.573], [4.079, 0.807, 19.964], [5.783, 8.824, 16.308], [7.916, 9.59, 23.582], [8.007, 2.413, 16.972], [8.954, 6.449, 16.361], [6.23, 4.914, 18.853], [4.418, 9.591, 23.582], [3.369, 2.809, 19.696], [6.167, 9.908, 21.763], [6.165, 1.935, 21.573], [9.668, 9.908, 21.762], [9.446, 5.511, 14.553], [10.057, 1.866, 17.109], [9.763, 8.426, 19.654], [2.666, 8.441, 23.153], [4.413, 7.151, 23.52], [5.31, 4.9, 16.958], [9.667, 3.191, 23.155], [9.656, 10.034, 18.506], [4.417, 5.776, 22.052], [7.919, 4.342, 23.583], [7.919, 7.15, 23.523], [4.418, 1.901, 23.53], [9.694, 5.116, 19.065], [2.666, 4.66, 21.764], [6.286, 6.916, 18.166], [7.946, 4.429, 17.602], [9.667, 4.655, 21.76], [6.167, 3.191, 23.156], [9.667, 8.44, 23.154], [8.096, 1.909, 18.901], [0.917, 7.149, 23.527], [4.418, 0.529, 22.057], [2.661, 7.187, 21.569], [4.639, 6.085, 19.947], [0.917, 1.9, 23.528], [10.443, 1.465, 13.119], [9.999, 1.551, 19.175], [5.274, 6.953, 16.292], [2.668, 1.938, 21.574], [10.039, 8.01, 15.826], [5.953, 8.05, 19.73], [2.667, 3.193, 23.157], [1.016, 0.474, 20.043], [9.241, 7.09, 18.319], [2.664, 10.184, 19.01], [6.168, 4.659, 21.764], [6.168, 7.184, 21.571], [5.637, 0.213, 16.054], [7.879, 5.442, 19.996], [3.255, 7.067, 17.373], [7.777, 8.799, 19.962], [7.918, 0.526, 22.055], [0.916, 5.778, 22.053], [3.741, 9.263, 12.402], [7.124, 6.436, 15.399], [7.917, 1.9, 23.525], [0.918, 0.528, 22.056], [1.343, 5.813, 14.561], [7.919, 5.775, 22.053], [9.67, 7.184, 21.571], [6.167, 8.441, 23.153], [2.668, 9.912, 21.765], [7.638, 0.449, 16.409], [7.328, 5.103, 13.561], [0.153, 3.405, 19.175], [5.876, 2.374, 16.427], [2.561, 9.679, 15.033], [5.186, 3.345, 19.264], [3.338, 4.926, 13.915], [3.947, 6.828, 14.814], [2.66, 10.174, 16.276], [0.23, 5.046, 14.492], [8.582, 2.609, 14.943], [10.446, 5.214, 17.106], [9.737, 3.905, 10.581], [4.097, 8.691, 19.407], [9.778, 10.155, 16.408], [1.569, 9.964, 17.121], [3.398, 3.568, 15.746], [1.505, 3.53, 17.155], [1.934, 7.67, 15.717], [2.669, 4.56, 18.76]]}, "run_times": ["melt and quench of 2 cells with the learned potential PET-MAD, 64 runs (164 atoms): 2,567 to 9,556 s each on 4 vCPUs (AMD EPYC, Intel Xeon).", "r²SCAN relaxation in VASP, 128 runs (164 atoms): 756 to 5,720 s each on 16 vCPUs (AMD EPYC, Intel Xeon).", "HSE06 single point in VASP, 4 runs (164 atoms): 1,456 to 2,248 s each on 16 vCPUs (AMD EPYC, Intel Xeon)."]}